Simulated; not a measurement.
{"formula": "Ni15O16", "space_group": "R-3m", "property": "relaxed structure and formation energy", "method": {"name": "r²SCAN+U (U = 2.4 eV on Ni)", "program": "dft", "known_error": "On oxides and halides with a U in our tests, it missed measured formation enthalpies by 0.03 eV per atom and volumes by 1% on average. Its competing phases and elements may have used any of our builds. Put on one zero, their energies agreed within 0.13 meV per atom in nine of ten, but about one magnetic run in fifty ended in another state."}, "notes": ["A learned potential took the relaxation's first steps, and DFT finished it. No distortion of lower symmetry was looked for, except any that an order of spins or orbitals brings, so the crystal may be unstable against one.", "The hull is built from a list of measured and predicted phases of these elements, in the same method. Most of those were relaxed by a learned potential and then loosely by DFT, which in a few left the potential's cell as it was.", "The energies of the metals with a U, and of O₂, F₂ and Cl₂, each have a shift that is fitted to measured formation enthalpies.", "The states at the Fermi level are averaged over about 0.1 eV.", "A label such as Ni1 counts that element's sites, in the structure's order.", "The formation energy is relative to Ni's fitted energy and O₂'s fitted energy.", "r²SCAN+U can choose the wrong magnetic order, or give one to a crystal that really has none."], "caution": "Some of these results are doubtful; see the notes after them.", "values": {"formation_energy_eV_per_atom": -1.168, "energy_above_hull_meV_per_atom": 33, "band_gap_eV": 0.0, "states_at_fermi_level_per_eV_per_atom": 0.17, "unenhanced_sommerfeld_coefficient_mJ_per_K2_per_mol_of_atoms": 0.4, "density_g_per_cm3": 6.54, "volume_Å3_per_atom": 9.31, "magnetic_order": "ferrimagnetic", "kind_of_order_is_decided_in_this_method": true, "net_moment_μB_per_formula_unit": 4.0, "dimensions_of_bonding": 3, "is_polar": false, "nearest_neighbours_Å": {"Ni–O": 1.95}, "neighbours": {"Ni1, Ni3, Ni4 and Ni5": "6 O at 2.04 to 2.14 Å [NiO₆ octahedron, angles 82 to 101°]", "Ni2": "6 O (3 at 1.95 and 3 at 2.07 Å) [NiO₆ octahedron]", "O1, O2 and O4": "6 Ni at 2.07 to 2.14 Å", "O3": "5 Ni (1 at 1.95, 2 at 2.04 and 2 at 2.09 Å)"}, "shortest_distances_of_other_pairs_Å": {"Ni–Ni": 2.89}, "lowest_mixture_of_other_formulas": [{"formula": "NiO", "space_group": "Fm-3m", "share_of_atoms": 0.516, "formation_energy_eV_per_atom": -1.234, "structure_is_from": "the Materials Project"}, {"formula": "Ni7O8", "space_group": "Fm-3m", "share_of_atoms": 0.484, "formation_energy_eV_per_atom": -1.166, "structure_is_from": "our own calculations"}], "energy_above_that_mixture_meV_per_atom": 33}, "structure": {"cell": {"a": 5.898, "c": 28.748}, "sites": [["Ni", "3a", 0, 0, 0], ["Ni", "6c", 0, 0, 0.2509], ["Ni", "9d", 0.5, 0, 0.5], ["Ni", "9e", 0.5, 0, 0], ["Ni", "18h", 0.1637, 0.8363, 0.581], ["O", "6c", 0, 0, 0.1251], ["O", "6c", 0, 0, 0.3752], ["O", "18h", 0.1549, 0.8451, 0.2113], ["O", "18h", 0.1663, 0.8337, 0.9585]], "relaxed_in": "r²SCAN+U (U = 2.4 eV on Ni)", "before_relaxation": {"source": "a calculated one from the Materials Project", "space_group": "R-3m", "cell": {"a": 5.946, "c": 29.07}, "sites": [["Ni", "3a", 0, 0, 0], ["Ni", "6c", 0, 0, 0.2502], ["Ni", "9d", 0.5, 0, 0.5], ["Ni", "9e", 0.5, 0, 0], ["Ni", "18h", 0.1635, 0.8365, 0.5809], ["O", "6c", 0, 0, 0.125], ["O", "6c", 0, 0, 0.375], ["O", "18h", 0.157, 0.843, 0.2105], ["O", "18h", 0.1658, 0.8342, 0.9584]]}}, "notes_on_the_results": {"notes": ["Through its 6 O, each Ni shares edges with 10 to 12 Ni, and corners with 3 to 6 Ni (Ni–O–Ni 170 to 180°).", "Another structure of this formula, one from the Materials Project in space group Im-3m, lies 4 meV per atom below the crystal, which counts as a tie, and has nearly the same volume.", "Occupations of the d shells' natural orbitals, out of 1 for each spin, with U = 2.4 eV on Ni: Ni1, majority 1.00 × 3, 0.96 × 2 and minority 1.00 × 3, 0.15 × 2; Ni2, majority 1.00 × 3, 0.90 × 2 and minority 1.00 × 3, 0.22 × 2; Ni3, majority 1.00 × 2, 0.99 × 3 and minority 1.00 × 3, 0.16 × 2; Ni4, majority 1.00 × 3, 0.99 × 2 and minority 1.00 × 3, 0.16 × 2. Other sites are left out.", "The electrons with a U may settle in several states, and this is the lowest that a search found in this cell.", "Its Fermi level lies about 0.6 eV below a gap of about 1.8 eV, with 2 holes between them for every 31 atoms.", "The crystal comes out as a metal with its U, which suits insulators: a U favours moments, and an order of charges or orbitals that would open a gap can be missed."]}, "run_times": {"relaxation_and_ground_state": ["The learned potential PET-OMat, first guess at the structure, which DFT may not use (31 atoms): 9 s on 4 vCPUs (AMD EPYC).", "r²SCAN+U single point, 2 runs (31 atoms, 32 k-points, spin-polarised): 15 to 16 s each on 4 vCPUs (AMD EPYC 9R45).", "r²SCAN+U single point (31 atoms, 864 k-points, spin-polarised): 49 s on 16 vCPUs (AMD EPYC).", "r²SCAN+U search for the lowest filling of the orbitals, 2 runs (31 atoms, 16 k-points, spin-polarised, light settings): 28 s to 2.2 min each on 4 vCPUs.", "r²SCAN+U relaxation (31 atoms, 196 k-points, spin-polarised, 5 steps): 40 s on 16 vCPUs (AMD EPYC).", "r²SCAN+U single point, 7 runs (31 atoms, light settings): from 14 s to 56 s (both of those: 25 k-points, spin-polarised) on 4 vCPUs (AMD EPYC), summing to 4.0 min.", "r²SCAN+U single point, 85 runs (spin-polarised): from 12 s (31 atoms, 108 k-points, light settings) to 1.9 min (62 atoms, 64 k-points, light settings) on 16 vCPUs (AMD EPYC), summing to 46 min.", "r²SCAN+U relaxation, 4 runs (spin-polarised): from 41 s (31 atoms, 196 k-points, 5 steps) to 5.6 min (62 atoms, 100 k-points, 9 steps) on 16 vCPUs (AMD EPYC), summing to 7.9 min.", "r²SCAN+U single point with band energies, 3 runs (31 atoms, 864 k-points, spin-polarised): from 75 s (bands at 19 k-points) to 1.7 min (bands at 98 k-points) on 16 vCPUs (AMD EPYC), summing to 4.3 min.", "Together these used 16 vCPU-hours."]}}